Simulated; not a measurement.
{"formula": "ScPtSb", "space_group": "F-43m", "property": "surface energy and band edges", "of": {"face": "(1 0 0)", "termination": "half a plane of Pt, with ScSb at 1.59 Å beneath it as cut"}, "method": {"name": "r²SCAN on a slab, with HSE06 for the band edges that are marked so", "program": "dft", "known_error": "In our tests on ten faces, ionisation energies were on average 0.4 eV off in HSE06 and 0.8 in r²SCAN, and up to 1.1 and 1.7 too low (MgO), and seven faces' affinities 0.3 and 0.4 eV off on average, and up to 0.9 and 1.2; the surface energy is untested."}, "notes": ["The band edges given are the crystal's own.", "The surface stress is rough: in our test on one face of a metal, it went from 0.8 to 1.9 N/m with the mesh and the thickness.", "The cut leaves half of one plane on each side, and a face that ends in a whole plane can have very different values.", "The cut breaks 9.9 Pt–Sb (2.75 Å), 9.9 Sc–Pt (2.75 Å) and 9.9 Sc–Sb (3.18 Å) bonds per nm², for the two new faces together.", "The slab is bare and stoichiometric. A learned potential (PET-OMat) chose its cut and starting positions, from which r²SCAN relaxed it, with its middle held. A reconstruction may have been missed.", "The remaining notes are on the crystal's structure and ground state.", "With spin–orbit coupling a gap in r²SCAN is usually too narrow, so it needn't be nearer the real one than the gap without."], "caution": "Some of these results are doubtful; see the notes after them.", "structure": {"cell": {"a": 6.352}, "sites": [["Sc", "4a", 0, 0, 0], ["Pt", "4c", 0.25, 0.25, 0.25], ["Sb", "4b", 0.5, 0.5, 0.5]], "relaxed_in": "r²SCAN", "starting_structure": "a calculated one from the Materials Project", "slab": {"atoms": 42, "thickness_A": 22.2, "surface_cell": {"a": 6.35, "b": 6.35, "gamma": 90.0}}}, "values": {"surface_energy_J_per_m2": 1.4, "ionisation_energy_eV": 4.09, "electron_affinity_eV": 3.34, "ionisation_energy_hse06_eV": 4.07, "electron_affinity_hse06_eV": 3.13, "work_function_eV": 3.88, "gap_at_face_eV": 0.0, "tensile_surface_stress_averaged_over_directions_N_per_m": 0.5, "outer_atoms_move_out_from_slab_middle_A": {"Pt": -0.48}}, "ground_state": {"method": "r²SCAN", "program": "dft", "energy_above_hull_meV_per_atom": 0, "magnetic_order": "none"}, "notes_on_the_results": {"notes": ["The face has states of its own at the Fermi level. Moments or a larger reconstruction could open a gap and lower the energy.", "HSE06 was run on a mesh that is coarse for a slab with no gap, so its band edges are less sure.", "The values leave out spin–orbit coupling, which takes the crystal's gap from 0.75 to 0.59 eV, and can move both band edges.", "Another cut of this face gives 1.52 J/m², as the mean of its two sides.", "The remaining notes are on the crystal's structure and ground state.", "Without spin–orbit coupling, a narrow gap in r²SCAN of a compound of Sb, Te, Hg or Tl can be too wide as well as too narrow."]}, "run_times": {"this_property": ["The learned potential PET-OMat, first guess at the structure, which DFT may not use (3 atoms): 12 s on 4 vCPUs (AMD EPYC).", "The learned potential PET-OMat, screening and relaxations of candidate slabs, 4 runs (at most 128 atoms): from 20 s (1 face) to 60 s (8 faces) on 16 vCPUs, summing to 2.4 min.", "r²SCAN relaxation in a fixed cell, 11 runs (cell with vacuum): from 16 s (15 atoms, 25 k-points, 5 steps) to 2.4 min (66 atoms, 9 k-points, 6 steps) on 16 vCPUs (AMD EPYC), summing to 10 min.", "r²SCAN single point, 16 runs: from 26 s (15 atoms, 169 k-points, cell with vacuum) to 5.0 min (66 atoms, 49 k-points, cell with vacuum) on 16 vCPUs (AMD EPYC), summing to 21 min.", "r²SCAN single point, 14 runs: from 11 s (3 atoms, 490 k-points) to 84 s (3 atoms, 3,393 k-points) on 4 vCPUs (AMD EPYC), summing to 9.6 min.", "r²SCAN single point with band energies, 3 runs (cell with vacuum): from 93 s (42 atoms, 81 k-points, bands at 16 k-points) to 4.5 min (66 atoms, 16 k-points, bands at 20 k-points) on 16 vCPUs (AMD EPYC), summing to 7.8 min.", "r²SCAN single point with band energies, 2 runs (3 atoms, bands at 1 k-point): 5 s (7×7×7 k-mesh) and 6 s (6×6×6 k-mesh) on 4 vCPUs (AMD EPYC).", "HSE06 single point (3 atoms, 6×6×6 k-mesh): 8 s on 16 vCPUs (Intel Xeon).", "HSE06 single point, 4 runs (cell with vacuum): from 6.0 min (15 atoms, 25 k-points) to 93 min (48 atoms, 6 k-points) on 16 vCPUs (AMD EPYC), summing to 2.6 h.", "Together these used 54 vCPU-hours.", "These runs were for 6 cuts of its faces together."]}}